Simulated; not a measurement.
{"formula": "CaCd5Cl12", "space_group": "C2/m", "property": "effective masses", "method": {"name": "r²SCAN+rVV10 without spin–orbit coupling or phonons, as the bare bands' conductivity masses, averaged over each edge's carriers at 300 K", "program": "The DFT code and BoltzTraP2 26.3.1", "known_error": "We have no test on bands as narrow as its holes', whose masses depend strongly on the functional, and whose real carriers often hop as small polarons, while in our tests the electrons' masses of 12 semiconductors were 8% off HSE06's."}, "notes": ["The layers lie in the ab plane.", "A carrier's mass is the harmonic mean over directions.", "The distance to the next band is the least at one k-point, among the states within 0.1 eV of the edge.", "The calculated cell is nearly 3 copies of a smaller one. That folds the bands, so the next band can be the same one, brought from another wavevector.", "The remaining notes are on the crystal's structure and ground state.", "The gap of a halide in r²SCAN+rVV10 is typically 25 to 35% too narrow, by our tests."], "values": {"electron_mass_mₑ": 0.42, "electron_masses_by_direction_mₑ": {"along b": 0.39, "along a": 0.39, "normal to the ab plane": 0.51}, "electron_mass_within_layers_mₑ": 0.39, "electron_density_of_states_mass_mₑ": 0.42, "effective_density_of_conduction_states_at_300_K_per_cm3": 6.8e+18, "distance_to_the_next_conduction_band_eV": 0.84, "hole_mass_mₑ": 6.4, "hole_masses_by_direction_mₑ": {"at 3° from c": 5.3, "at 3° from the normal to the bc plane": 6.9, "along b": 7.3}, "hole_mass_within_layers_mₑ": 7.1, "hole_density_of_states_mass_mₑ": 16, "effective_density_of_valence_states_at_300_K_per_cm3": 1.7e+21, "distance_to_the_next_valence_band_eV": 0.0}, "structure": {"cell": {"a": 6.696, "b": 11.598, "c": 11.842, "beta": 100.87}, "sites": [["Ca", "2a", 0, 0, 0], ["Cd", "2d", 0, 0.5, 0.5], ["Cd", "4g", 0, 0.3333, 0], ["Cd", "4h", 0, 0.1667, 0.5], ["Cl", "4i", 0.1254, 0, 0.3774], ["Cl", "4i", 0.3023, 0, 0.8748], ["Cl", "8j", 0.1263, 0.3335, 0.3784], ["Cl", "8j", 0.2137, 0.172, 0.1252]], "relaxed_in": "r²SCAN+rVV10", "starting_structure": "a calculated one from the Alexandria database"}, "ground_state": {"method": "r²SCAN+rVV10", "program": "dft", "energy_above_hull_meV_per_atom": 11, "magnetic_order": "none"}, "notes_on_the_results": {"notes": ["The interpolation failed our checks on a uniform k-mesh of 135 points, so these masses are from one of 882, with any finer points near the band edges."]}, "run_times": {"this_property": ["r²SCAN+rVV10 single point with band energies, 20 runs (18 atoms, 24 k-points): from 11 s (bands at 35 k-points) to 2.4 min (bands at 1,096 k-points) on 16 vCPUs, summing to 19 min.", "r²SCAN+rVV10 single point with band energies, 3 runs (18 atoms, 24 k-points, bands at 1 k-point): 14 to 22 s each on 4 vCPUs (Intel Xeon), summing to 52 s.", "BoltzTraP2, band interpolation and Boltzmann transport (18 atoms, 12 bands, 593 irreducible k-points): 23 s on 4 vCPUs (AMD EPYC).", "BoltzTraP2, band interpolation and Boltzmann transport, 2 runs (18 atoms, 12 bands): 84 s (2,008 irreducible k-points) and 10 min (4,529 irreducible k-points) on 32 vCPUs.", "Together these used 11 vCPU-hours."]}}